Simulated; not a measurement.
{"formula": "LiGaO2", "space_group": "Pna2_1", "property": "the elastic constants, and the bulk, shear and Young's moduli", "method": {"name": "small strains, starting from the crystal as relaxed in r²SCAN", "program": "our DFT code", "run_in": "r²SCAN", "as_run": ["Our DFT code strained the relaxed crystal, in r²SCAN."], "in_general": "The cell is strained slightly along each independent direction, its atoms are relaxed, and the elastic constants are read from the stresses, in the ground state's own method and magnetic order. The moduli are Hill's means for a dense polycrystal at 0 K. They say how a perfect crystal gives at first, and nothing of when it yields or breaks. Our DFT code, VASP or ABINIT gives the forces and stresses, and our own scripts fit the constants to them. Outside our DFT code they also relax the atoms, and they correct VASP's stress for its cutoff."}, "notes": ["Our DFT code strained the relaxed crystal, in r²SCAN."], "structure": {"cell": {"a": 5.394, "b": 6.35, "c": 5.007}, "sites": [["Li", "4a", 0.0821, 0.1243, 0], ["Ga", "4a", 0.0828, 0.6261, -0.0042], ["O", "4a", 0.07, 0.6133, 0.6258], ["O", "4a", 0.0911, 0.1374, 0.6053]], "relaxed_in": "r²SCAN", "starting_structure": "a measured one from the Crystallography Open Database"}, "values": {"bulk_modulus_in_GPa": 95, "shear_modulus_in_GPa": 51, "Young's_modulus_in_GPa": 129}, "notes_on_the_results": {"notes": ["Elastic constants in GPa (atoms relaxed under strains of about 1%, x along a and y in the plane of a and b): C₁₁ = 181, C₁₂ = 73.0, C₁₃ = 56.3, C₂₂ = 148, C₂₃ = 55.3, C₃₃ = 163, C₄₄ = 53.1, C₅₅ = 44.7, C₆₆ = 53.9.", "A polycrystal, by Hill's mean: bulk modulus 95.3 GPa, shear modulus 50.5 GPa, Young's modulus 129 GPa, Poisson's ratio 0.27."]}, "run_times": {"this_calculation": ["Our DFT code, r²SCAN relaxation in a fixed cell for the elastic constants, 7 runs (16 atoms, 120 k-points): from 9 s (3 steps) to 70 s (5 steps) on 16 vCPUs (AMD EPYC), summing to 3.2 min."]}}